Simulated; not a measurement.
{"formula": "AgSO3", "space_group": "P2_1/c", "property": "large polarons", "method": {"name": "r²SCAN, by Fröhlich's model and Feynman's solution of it, from the band masses, the Born charges and the vibrations at Γ", "program": "dft", "known_error": "In our tests on six simple semiconductors and halides, the electrons' coupling lay within 20% of the value that follows from measurements in five (listed by Devreese, arXiv:cond-mat/0004497) and was half of it in CuCl (whose measured phonon we took from memory), and holes, edges of d or f bands and compounds of Pb, Bi or Po weren't tested."}, "notes": ["Masses are in electron masses, at the polar phonons' energy from each band edge, and α is the Fröhlich coupling. The model leaves out short-range forces, which can trap a carrier whatever its α.", "Here k is in the reciprocal vectors of the cell that is given.", "The remaining notes are on the crystal's structure and ground state.", "r²SCAN puts Cu's and Ag's filled d levels too high, so such a compound's gap is typically 0.8 to 1.5 eV too narrow, and can close."], "values": {"electron_frohlich_coupling": 4.93, "electron_polaron_binding_meV": 163, "electron_polaron_mass_m_e": 5.8, "hole_frohlich_coupling": null, "hole_polaron_binding_meV": null, "hole_polaron_mass_m_e": null, "mean_longitudinal_polar_phonon_meV": 30}, "structure": {"cell": {"a": 5.707, "b": 6.04, "c": 10.19, "beta": 119.96}, "sites": [["Ag", "4e", 0.1984, 0.1162, 0.2559], ["S", "4e", 0.1527, 0.6215, 0.0663], ["O", "4e", 0.0068, 0.7798, 0.1092], ["O", "4e", 0.2373, 0.7116, 0.9638], ["O", "4e", 0.3629, 0.4958, 0.1937]], "relaxed_in": "r²SCAN", "starting_structure": "a calculated one from the Alexandria database"}, "ground_state": {"method": "r²SCAN", "program": "dft", "energy_above_hull_meV_per_atom": 62, "magnetic_order": "none"}, "notes_on_the_results": {"notes": ["ε∞ is 2.92 and ε₀ is 6.47, and 1/ε∞ − 1/ε₀, as a mean over directions, is 0.187. The longitudinal polar modes that screen most lie between 13 and 152 meV. One mean stands for them only roughly.", "Electrons, at a point near k = (0, 0.14, 0): the conductivity mass is 1.4, and α uses ⟨√m⟩² = 1.3. Summed over the polar modes, α is 4.93, and with a mean phonon of 31 meV the length √(ħ/2mω) is 9.9 Å. The polaron is bound by 163 meV, and its mass is 5.8.", "Holes, at a point near k = (0.15, 0, −0.46): the conductivity mass is 4.3, and α uses ⟨√m⟩² = 3.9. Summed over the polar modes, α is 8.70, and with a mean phonon of 30 meV the length √(ħ/2mω) is 5.7 Å. The polaron is bound by 331 meV, and its mass is 240. By direction and band, the masses run from about 2.9 to 9.0 or more, so one mass stands for them only roughly. The polaron's binding and mass are unsure, since so strongly coupled a carrier may well trap itself and hop, which a large polaron's model doesn't describe. None of these numbers for the holes counts as a value, since in r²SCAN another valley at a point near k = (0, 0.47, 0), or a flat stretch of the band, lies within 0.05 eV of their edge, and the model leaves that out.", "Each band within 0.12 eV of an edge is calculated out to 0.4 Å⁻¹ from it, and interpolated smoothly between the calculated directions. The conductivity mass is from the carriers' mean squared speed in those bands, by Boltzmann's weights. Their kT is set to two fifths of the phonons' energy, so that a parabolic band's current would be carried at that energy.", "For the coupling and the range of masses, a band is taken as a parabola in each direction, which understates α and the polaron's mass where it flattens further out. Where it doesn't reach the phonons' energy, the parabola is fitted where it comes nearest to that, and is rough. In the coupling, a split-off band counts by its Boltzmann factor at 300 K, or is left out if it's over 0.04 eV away and flat in some direction. A polaron's mass is the conductivity mass times the factor that Feynman's whole solution gives for the ellipsoid that best fits its band."]}, "run_times": {"this_property": ["r²SCAN DFPT Γ-point phonons, permittivity and Born charges with their ground state (20 atoms, 36 k-points, further k-points of its own for the field's response): 84 s on 16 vCPUs (Intel Xeon).", "r²SCAN single point with band energies, 3 runs (20 atoms, 36 k-points): from 10 s (bands at 24 k-points) to 29 s (bands at 197 k-points) on 16 vCPUs, summing to 50 s.", "r²SCAN single point with band energies, 4 runs (20 atoms, 36 k-points): from 10 s (bands at 1 k-point) to 16 s (bands at 18 k-points) on 4 vCPUs (Intel Xeon), summing to 49 s.", "Together these used 39 vCPU-minutes."]}}